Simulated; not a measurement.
{"conductor": "Ru (hcp)", "boundary": "(11-23)[1-100] symmetric tilt boundary", "disorientation_deg": 87, "guest": "C", "series": ["The resistance that guests add to the (11-23)[1-100] symmetric tilt boundary of Ru (hcp)", "The resistance that C adds to conductors' grain boundaries"], "method": "Landauer transmission at zero bias between two semi-infinite perfect crystals, from plane-wave PAW DFT in our DFT code, in r²SCAN, PBEsol and LAK (the meta-GGA of Lebeda, Aschebrock and Kümmel), all on one structure. The junction's potential comes from a slab of 102 atoms, with about 15 Å or more of each crystal, k-points that span 38 Å or more, a Gaussian smearing of 0.1 eV and no search for lower electronic states. Each crystal's potential comes from a bulk run of its own. The plane waves fade out smoothly around 450 eV in r²SCAN, 390 eV in PBEsol and 570 eV in LAK. The conductance per area, G, is averaged over the electrons' energies at 300 K, with the atoms at rest, and is summed over 496 inequivalent k-points in r²SCAN, which the program refined. With G₁ and G₂ the perfect crystals' ballistic conductances, the specific resistance is 1/G − (1/G₁ + 1/G₂)/2, a formula that takes the arriving electrons' directions to be randomised. 1 fΩ m² is 10⁻¹⁵ Ω m². Those sizes and methods are of the cell with 3.63 guests per nm². The clean boundary has the same cutoffs, in its own repeat.", "structure_found_by": "The clean boundary is flat, ordered and at 0 K. 1,621 trials on interatomic potentials, ranked by the learned potential PET-MAD, proposed its forms. r²SCAN relaxed the best in a periodic bicrystal, whose boundaries are about 13 Å apart, and this is the lowest that ended soundly, or the simplest that ties with it. It was then set between two perfect crystals at r²SCAN's lattice, which were held at the offset of that bicrystal's grains, and r²SCAN relaxed the 19 Å between them again, in a slab with about 7 Å or more of each. At 1.21 guests per nm², a learned potential proposed the guest's sites, r²SCAN relaxed 21 of them, and the lowest sound one was taken. Each denser cell starts from that site in a smaller repeat, with no new search, so it needn't be the lowest form at its coverage, and whether it would form wasn't calculated. Every cell was relaxed as a bicrystal with guests at one of its two boundaries, whose grains could part and slide, and then between perfect crystals as the clean one was. The guests are an ordered array, and not a random one. The dilute guest had no moment over 0.1 μB, so no cell has spin.", "tests": "On 15 ordered grain boundaries in 11 conductors, 25 Å of each crystal in the slab changed the resistance by at most 0.5%. Relaxing a region about 10 Å thicker around each of those boundaries changed its resistance by at most 2%. As a second code, SIESTA with TBtrans repeated 200 of our smaller ordered boundaries in PBEsol, on the same structures and by the same formula. Of those, 95 had a guest, and 183 were drawn at random. It gave no result on 2 more. Our DFT code's whole resistance differed from SIESTA's by a median 1.3%, and by at most 20%. In seven null tests, in which the guest was the host's own atom in a shaken supercell, the resistance came within 1.5% of the clean boundary's, and our margin for a real change is twice that. Without the refined run, what the guests add in the main method moved by a median 0.2% of the clean boundary's resistance, and by at most 3%, in 51 cells of 19 cases. A null test at copper's coherent twin was then 3.6% off, so without that run the margin is 7% at a boundary that reflects under a tenth.", "lab_check": "We found no usable measurement of what a known amount of an impurity adds to a boundary's resistance. On elemental metals' clean boundaries this method missed its lab check, as in earlier studies, since real polycrystals resisted up to several times as much.", "the_dilute_site": {"about": "In r²SCAN, PBEsol and RPBE, on r²SCAN's structures, scaled to each method's lattice, at a fixed length and at 0 K. A negative energy favours the boundary over the guest's lowest site in the bulk. In 20 tests, twice the area moved such an energy by about 0.04 eV on average (3 to 6% of the mean size), and by 0.2 eV at most. The lab check above isn't of these energies.", "sort": "an added atom", "distance_from_the_boundary's_plane_A": 0.21, "segregation_energy_eV": {"r²SCAN": -1.21, "PBEsol": -1.27, "RPBE": -1.07}}, "by_coverage": [{"guests_per_nm2": 1.21, "guests'_spacing_along_their_rows_and_between_those_A": [9.2, 9.0], "doubts": ["Some of these results are doubtful; see the notes after them."], "results": {"r²SCAN": {"specific_resistance_fOhm_m2": 0.616, "conductance_per_fOhm_m2": 0.8406, "perfect_crystal's_ballistic_conductance_per_fOhm_m2": 1.74, "percent_of_channels_reflected": 51.8, "program's_estimate_of_the_k_sum's_error_in_the_conductance_percent": 0.8}, "PBEsol": {"specific_resistance_fOhm_m2": 0.615, "conductance_per_fOhm_m2": 0.8381, "perfect_crystal's_ballistic_conductance_per_fOhm_m2": 1.73, "percent_of_channels_reflected": 51.6, "program's_estimate_of_the_k_sum's_error_in_the_conductance_percent": 0.8}, "LAK": {"specific_resistance_fOhm_m2": 0.621, "conductance_per_fOhm_m2": 0.8381, "perfect_crystal's_ballistic_conductance_per_fOhm_m2": 1.75, "percent_of_channels_reflected": 52.1, "program's_estimate_of_the_k_sum's_error_in_the_conductance_percent": 0.9}}, "clean_boundary's_specific_resistance_fOhm_m2": {"r²SCAN": 0.649, "PBEsol": 0.648, "LAK": 0.657}, "added_resistance_fOhm_m2": {"r²SCAN": -0.034, "PBEsol": -0.032, "LAK": -0.035}, "added_as_percent_of_the_clean": {"r²SCAN": -5, "PBEsol": -5, "LAK": -5}, "agreement": "All 3 methods with a value have it lower the resistance, by 5%.", "in_r²SCAN": {"guest's_neighbours_within_1.25_times_its_shortest_bonds_A": {"Ru": [1.98, 2.01, 2.04, 2.11, 2.11]}, "widening_over_the_clean_boundary_A": 0.06, "grains'_slide_from_the_start_A": 0.1, "largest_change_in_a_distance_under_3.5_A_from_the_start_A": 0.1, "guest's_Bader_charge_e": -0.81}, "notes_on_the_results": {"doubts": ["In r²SCAN and PBEsol and LAK this cell or the clean one lacks the second, refined self-consistent run, so their difference is less sure.", "In the transmission's longer slab r²SCAN leaves a force of 0.13 eV/Å on a relaxed atom."]}}, {"guests_per_nm2": 3.63, "guests'_spacing_along_their_rows_and_between_those_A": [4.7, 5.9], "doubts": ["Some of these results are doubtful; see the notes after them."], "results": {"r²SCAN": {"specific_resistance_fOhm_m2": 0.609, "conductance_per_fOhm_m2": 0.8448, "perfect_crystal's_ballistic_conductance_per_fOhm_m2": 1.74, "percent_of_channels_reflected": 51.5, "program's_estimate_of_the_k_sum's_error_in_the_conductance_percent": 0.8}, "PBEsol": {"specific_resistance_fOhm_m2": 0.607, "conductance_per_fOhm_m2": 0.8441, "perfect_crystal's_ballistic_conductance_per_fOhm_m2": 1.73, "percent_of_channels_reflected": 51.3, "program's_estimate_of_the_k_sum's_error_in_the_conductance_percent": 0.8}, "LAK": {"specific_resistance_fOhm_m2": 0.617, "conductance_per_fOhm_m2": 0.8409, "perfect_crystal's_ballistic_conductance_per_fOhm_m2": 1.75, "percent_of_channels_reflected": 51.9, "program's_estimate_of_the_k_sum's_error_in_the_conductance_percent": 0.8}}, "clean_boundary's_specific_resistance_fOhm_m2": {"r²SCAN": 0.649, "PBEsol": 0.648, "LAK": 0.657}, "added_resistance_fOhm_m2": {"r²SCAN": -0.04, "PBEsol": -0.04, "LAK": -0.04}, "added_as_percent_of_the_clean": {"r²SCAN": -6, "PBEsol": -6, "LAK": -6}, "agreement": "All 3 methods with a value have it lower the resistance, by 6%.", "in_r²SCAN": {"guest's_neighbours_within_1.25_times_its_shortest_bonds_A": {"Ru": [1.98, 2.0, 2.04, 2.07, 2.15]}, "widening_over_the_clean_boundary_A": 0.18, "grains'_slide_from_the_start_A": 0.15, "largest_change_in_a_distance_under_3.5_A_from_the_start_A": 0.26, "guest's_Bader_charge_e": -0.79}, "notes_on_the_results": {"doubts": ["In r²SCAN and PBEsol and LAK this cell or the clean one lacks the second, refined self-consistent run, so their difference is less sure.", "In the transmission's longer slab r²SCAN leaves a force of 0.14 eV/Å on a relaxed atom."]}}], "the_boundary": {"about": "In r²SCAN, for the clean boundary in the periodic bicrystal. A bond joins atoms within 3.24 Å. An atom is disturbed if its neighbours lie, as a root mean square, over a tenth of the shortest bond from their places in either grain.", "lattice_constants_A": [2.704, 2.704, 4.262], "energy_J_m2": 1.886, "excess_volume_A3_per_A2": 0.29, "repeat's_area_A2": 27.6, "the_boundary's_plane_is": "no mirror or glide plane", "disturbed_atoms_per_nm2": 32.7, "net_bonds_missing_per_nm2": 7.3, "shortest_distances_A": {"bicrystal": {"Ru–Ru": 2.43}, "bulk": {"Ru–Ru": 2.64}}}, "structure_at_3.63_guests_per_nm2": {"guest's_place_among_the_atoms_between_counted_from_0": 20, "repeat_in_the_plane_A": [[4.6836, 0.0, 0.0], [-2.3418, 5.8839, 0.0]], "lower_crystal": {"fills_the_heights_below_A": 3.331, "vectors_A": [[4.6836, 0.0, 0.0], [2.3418, 5.8839, 0.0], [2.3418, 0.9321, 0.9794]], "atoms_A": [["Ru", 2.171, 1.534, 5.045], ["Ru", 3.733, -0.01, 6.514]]}, "atoms_between_A": [["Ru", -0.95, 3.075, 3.578], ["Ru", -0.17, 0.603, 4.068], ["Ru", 1.39, 4.013, 4.557], ["Ru", 2.173, 1.547, 5.036], ["Ru", -0.949, 4.953, 5.532], ["Ru", -0.171, 2.469, 6.023], ["Ru", 3.731, -0.003, 6.514], ["Ru", 2.176, 3.397, 7.004], ["Ru", 1.393, 0.913, 7.495], ["Ru", -0.171, 4.335, 7.977], ["Ru", 3.738, 1.861, 8.476], ["Ru", 2.175, 5.255, 8.959], ["Ru", 1.377, 2.805, 9.438], ["Ru", 2.174, 0.327, 9.945], ["Ru", -0.952, 3.705, 10.444], ["Ru", -0.18, 1.258, 10.914], ["Ru", 1.352, 4.673, 11.397], ["Ru", 2.23, 2.169, 11.862], ["Ru", -1.039, 5.576, 12.393], ["Ru", -0.121, 3.018, 12.955], ["C", 0.929, 1.369, 13.37], ["Ru", 1.141, 5.361, 13.865], ["Ru", 2.606, 2.038, 14.39], ["Ru", -1.247, 4.525, 14.823], ["Ru", 0.224, 1.137, 15.271], ["Ru", 1.057, 3.645, 15.778], ["Ru", 2.616, 0.204, 16.289], ["Ru", 3.411, 2.682, 16.795], ["Ru", 2.613, 5.172, 17.275], ["Ru", 1.059, 1.743, 17.757], ["Ru", 0.288, 4.219, 18.239], ["Ru", 3.404, 0.815, 18.743], ["Ru", 2.621, 3.286, 19.23], ["Ru", -1.278, 5.762, 19.712], ["Ru", 0.28, 2.361, 20.211], ["Ru", 1.061, 4.831, 20.699], ["Ru", 2.625, 1.428, 21.188], ["Ru", -1.279, 3.906, 21.68], ["Ru", 0.281, 0.49, 22.163], ["Ru", 1.062, 2.961, 22.651]], "upper_crystal": {"fills_the_heights_above_A": 22.9, "vectors_A": [[-4.6836, 0.0, 0.0], [-2.3418, -5.8839, 0.0], [-2.3418, -0.9321, 0.9794]], "atoms_A": [["Ru", 2.623, -1.669, 18.248], ["Ru", 1.062, -0.125, 19.717]]}}, "run_times": ["r²SCAN relaxation between two leads, in our DFT code (67 atoms): 12 s on one H200.", "r²SCAN relaxation of a bicrystal and its third vector, in our DFT code, 2 runs (156 to 157 atoms): 115 to 678 s each on 32 vCPUs (Intel Xeon).", "r²SCAN relaxation between two leads, in our DFT code, 2 runs (68 to 202 atoms): 95 to 811 s each on 32 vCPUs (AMD EPYC, Intel Xeon).", "r²SCAN transmission in our DFT code (304 atoms): 522 s on one H100.", "PBEsol transmission in our DFT code (304 atoms): 418 s on one H100.", "LAK transmission in our DFT code (304 atoms): 649 s on one H100.", "r²SCAN transmission in our DFT code, 2 runs (101 to 102 atoms): 678 to 1,059 s each on 32 vCPUs (AMD EPYC, Intel Xeon).", "PBEsol transmission in our DFT code, 2 runs (101 to 102 atoms): 750 to 756 s each on 32 vCPUs (AMD EPYC).", "LAK transmission in our DFT code, 2 runs (101 to 102 atoms): 980 to 1,198 s each on 32 vCPUs (AMD EPYC, Intel Xeon).", "r²SCAN relaxation of a bicrystal and its third vector, in our DFT code, 2 runs (52 to 53 atoms): 75 to 104 s each on 16 vCPUs (AMD EPYC 9R45, Intel Xeon 6975P-C)."]}